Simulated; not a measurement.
{"material": "amorphous Hf₉₃Si₇ oxide", "nominal_atomic_percent": {"Hf": 31.0, "O": 66.67, "Si": 2.33}, "how_its_cells_were_made": "The learned potential PET-MAD-S 1.6 cooled 6 melts of about 100 atoms (starting temperature 4300 to 4500 K) at 96 to 98 K/ps, with its pressure corrected to DFT's, to 45% of their starting temperature, and then to 300 K in a few ps. VASP, in r²SCAN+rVV10 without spin, then relaxed each glass's atoms and volume at 0 K. Springs kept the hot anions from pairing. So fast a quench leaves more disorder than a real glass has, and the composition may really crystallise or unmix.", "cell": "Number 4 of 6. One cell's values scatter about the glass's.", "atoms_in_the_cell": {"Hf": 31, "O": 66, "Si": 2}, "structure": {"method": "A learned potential's quench, last relaxed in r²SCAN+rVV10 by our DFT code.", "cubic_cell_side_angstrom": 10.737, "positions_angstrom": {"Hf": [[6.62, 7.42, 3.22], [8.58, 4.48, 9.06], [4.78, 8.82, 10.74], [4.48, 5.38, 0.24], [0.84, 10.34, 6.1], [0.38, 3.92, 7.33], [9.94, 9.17, 9.74], [9.43, 1.7, 4.71], [0.94, 7.52, 7.58], [5.93, 9.93, 7.22], [6.07, 2.48, 4.98], [1.91, 0.35, 1.02], [9.38, 6.29, 1.8], [7.26, 3.65, 2.0], [3.88, 0.18, 4.11], [0.29, 3.53, 2.02], [5.87, 1.73, 10.07], [4.03, 7.45, 5.78], [1.27, 5.12, 4.6], [3.22, 7.75, 2.73], [2.8, 10.33, 8.77], [5.36, 4.66, 7.47], [10.31, 9.41, 2.26], [3.05, 2.17, 6.39], [7.94, 7.24, 7.5], [6.69, 10.63, 2.09], [8.89, 8.82, 5.01], [8.47, 1.32, 7.89], [8.49, 4.87, 5.06], [2.84, 2.79, 9.88], [3.73, 3.13, 2.54]], "O": [[6.95, 1.83, 1.18], [9.94, 3.49, 5.59], [4.62, 4.15, 9.22], [9.12, 0.07, 9.2], [10.15, 0.92, 6.54], [4.92, 6.86, 3.96], [6.62, 0.57, 8.45], [7.17, 9.14, 3.96], [1.72, 9.23, 2.41], [0.84, 9.49, 8.47], [0.11, 10.37, 0.56], [7.73, 5.61, 3.15], [3.93, 5.67, 6.63], [2.05, 0.58, 4.87], [2.6, 8.51, 6.86], [8.13, 6.93, 5.45], [4.12, 1.35, 9.04], [1.4, 7.07, 9.51], [10.72, 8.5, 5.98], [7.49, 7.47, 1.37], [0.05, 4.84, 9.29], [4.7, 0.24, 6.09], [8.01, 3.01, 3.95], [8.58, 10.36, 2.0], [0.85, 5.77, 6.56], [1.82, 1.01, 9.86], [7.71, 8.32, 9.5], [4.94, 2.85, 6.75], [9.53, 7.79, 3.29], [5.71, 7.0, 10.29], [10.45, 1.98, 3.01], [3.59, 7.29, 0.8], [9.16, 4.09, 1.34], [9.68, 2.88, 8.32], [0.5, 5.65, 1.05], [5.73, 7.89, 6.72], [6.92, 5.7, 8.38], [4.38, 2.77, 0.58], [5.88, 0.79, 3.67], [7.91, 9.29, 6.77], [2.1, 0.67, 7.28], [7.65, 1.41, 5.92], [6.73, 4.34, 5.83], [2.48, 4.83, 10.35], [10.3, 5.17, 3.53], [3.38, 0.93, 2.31], [3.94, 2.32, 4.52], [1.92, 3.89, 3.19], [3.02, 9.75, 0.01], [5.29, 8.84, 2.08], [7.3, 2.9, 9.07], [10.05, 10.37, 4.31], [3.69, 8.98, 4.33], [1.69, 2.55, 0.97], [2.13, 3.19, 8.06], [5.63, 3.49, 3.22], [3.86, 5.06, 2.06], [9.75, 7.65, 8.27], [2.33, 6.72, 4.21], [8.52, 6.0, 10.46], [4.64, 9.35, 8.72], [1.7, 3.47, 5.71], [6.34, 4.76, 0.7], [9.02, 5.25, 7.21], [5.81, 10.57, 0.23], [9.97, 8.02, 0.77]], "Si": [[1.1, 5.67, 10.25], [7.33, 7.11, 10.52]]}}, "density": {"method": "The volume that VASP's r²SCAN+rVV10 gave after the learned potential's quench.", "known_error": "It was 4% from the measured density (root mean square) in 45 oxide glasses and dense films.", "g_per_cm3": 8.92}, "thermal_conductivity": {"method": "Calculated by the harmonic theory of Allen and Feldman, in r²SCAN+rVV10 without spin, by our plane-wave PAW DFT code. That relaxed the cell's atoms again at its volume, to 0.003 eV/Å, and found its force constants by perturbation theory, at 500 eV and Γ. They were interpolated to 4×4×4 wavevectors, with the long-ranged forces of the Born charges. A mode's diffusivity sums its couplings to the others by the heat flux, and we gave that sum's delta function a Gaussian's standard deviation of 1.1 meV, which is four spacings of the lower half of the modes. The modes have Bose–Einstein statistics, and the structure is frozen at every temperature. Anharmonicity, the long free paths of sound waves, any electrons' heat and a film's interfaces are left out.", "known_error": "It usually reads low, and it failed its check on films. For about 55 bulk oxide glasses at room temperature, it gave a median 0.8 of the measured value, and 0.65 to 1.1 for eight in ten. About a quarter of those were measured as diffusivities, which we multiplied by our own heat capacities. For 19 oxide and nitride films the median was 0.8 too, but that range was 0.5 to 1.6, and it predicted the changes between one laboratory's films no better than assuming none. In–Zn and In–Ga–Zn oxides read 0.45 to 0.75, and no oxide of Hf or Zr could be checked. Other temperatures are nearly unchecked, and the cold values can be much lower still, as Si₃N₄'s was at 100 K.", "at_300_k_w_per_m_k": 0.832, "along_x_y_and_z_at_300_k_w_per_m_k": [0.824, 0.8, 0.872], "by_temperature_w_per_m_k": {"100 K": 0.425, "150 K": 0.576, "200 K": 0.689, "250 K": 0.772, "300 K": 0.832, "400 K": 0.908, "500 K": 0.95, "600 K": 0.976}}, "dielectric_response": {"method": "Perturbation theory in r²SCAN+rVV10 by our DFT code, on a shifted 2×2×2 mesh, with the ions' part from the harmonic modes at Γ. One soft mode can dominate that part in a cell.", "known_error": "These weren't themselves checked against measurements. In 356 oxide cells both constants were a median 2% above those of a method in VASP, whose static constant erred by about 25% against measured oxides. That one was 1.6 to 1.8 times too high for five of nine films with much La or Zr, and only 0.4 to 0.6 of the four highest measured constants, those of Nb₂O₅, SrTa₂O₆, LaLuO₃ and a bismuth borate.", "electronic_dielectric_constant": 4.21, "static_dielectric_constant": 18.8, "mean_born_charges_e": {"Hf": 4.96, "O": -2.44, "Si": 3.72}}, "run_times": ["r²SCAN+rVV10 relaxation, perturbation theory with a field and Allen–Feldman sums in our DFT code (99 atoms): 768 s on 16 vCPUs (AMD EPYC)."]}